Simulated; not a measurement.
{"formula": "Na2PtSe2", "space_group": "Cmc2_1", "property": "point defect", "of": {"defect": "interstitial H"}, "method": {"name": "HSE06 supercell at one k-point, with the atoms held where r²SCAN left them after a search in PBEsol, and corrected for its size", "program": "VASP 6.6.1, with our DFT code for the band gap and the permittivities, our DFT code for the step to the valence-band top, and pydefect 0.10.1 for the correction", "known_error": "Hydrogen's levels were 0.09 eV from measured ones on average in eight semiconductors. Any check of this hybrid's levels against measurement, here or in the notes, used r²SCAN's step from the supercell's highest filled level to the valence-band top. None was repeated with the hybrid's own step, which is used here. That step is calculated in our DFT code, and is taken to be the same in VASP."}, "notes": ["Charges from +1 to −1 were calculated, in a supercell of 50 atoms whose images lie 10.7 Å apart. There, at one mean-value k-point, away from Γ, VASP relaxed 15 defect structures with PBEsol, and then, with r²SCAN, the best at each charge that the defect held. A relaxation stops, often at its first step in the second functional, once it is predicted to gain under 4 meV more in the first or 8 meV in the second, and that gain is counted. One that runs out of steps may have up to 50 meV left. The size correction (after Kumagai and Oba) uses a static permittivity of 7.9 to 16.2 by axis.", "Only its likeliest places were calculated, so a lower one may have been missed. Only the nearest neighbours are listed, so longer bonds may be left out.", "The remaining notes are on the crystal's structure and ground state.", "The gap in r²SCAN is typically 20 to 30% too narrow, by our tests."], "structure": {"cell": {"a": 3.709, "b": 10.748, "c": 11.309}, "sites": [["Na", "4a", 0, 0.0618, 0], ["Na", "4a", 0, 0.3253, 0.2287], ["Pt", "4a", 0, 0.3632, 0.882], ["Se", "4a", 0, 0.0511, 0.2611], ["Se", "4a", 0, 0.2225, 0.503]], "relaxed_in": "r²SCAN", "starting_structure": "a calculated one from the Materials Project"}, "values": {"host_band_gap_eV": 1.83, "stable_charges": [1, -1], "transition_levels": [{"charges": "+1/-1", "above_valence_band_eV": 0.98, "below_conduction_band_eV": 0.85}]}, "ground_state": {"method": "r²SCAN", "program": "our DFT code", "energy_above_hull_meV_per_atom": 0, "magnetic_order": "none"}, "notes_on_the_results": {"notes": ["VASP then ran HSE06 on four of the defect's structures and on the perfect cell, with the atoms held. Those are the states that were stable in r²SCAN or might become so, and the hybrid hasn't tested any other charge. The valence-band top is the perfect cell's highest level, moved by HSE06's own step from its k-point to the true top, and the gap of 1.8 eV is HSE06's by our DFT code. These values leave out spin–orbit coupling, which narrows the ground state's gap by 0.02 eV. The step from the perfect cell's highest filled level to the valence-band top is 0.20 eV, by two HSE06 runs in our DFT code on r²SCAN's structures: the perfect supercell at its one k-point, and the crystal's own cell on a k-mesh. Having only one k-point shifts that level, usually downwards through the exact exchange, and counting the step from it cancels that error.", "As the Fermi level rises through the gap, the defect's charge goes from +1 to −1. (+1/−1) lies 0.98 eV above the valence-band top and 0.85 eV below the conduction-band bottom. It takes more than one electron at once (negative U), and there the charge 0 lies 0.31 eV higher.", "Counting from the valence-band top, the study from r²SCAN's energies, in the same gap, has (+1/−1) at 0.89 eV.", "At a charge of +1, it has 1 Se at 1.55 Å. At a charge of −1, it has 1 Pt at 1.58 Å, and one Se atom has moved 0.9 Å away from it.", "The remaining notes are on the crystal's structure and ground state.", "An estimate puts this formula's other structure higher. It rests on a stored DFT result in our DFT code's r²SCAN+rVV10, shifted by a fit to the scale of our DFT code's r²SCAN. Only the shift depends on a structure that a learned potential relaxed."]}, "run_times": {"this_property": ["Our DFT code, r²SCAN single point (10 atoms, 48 k-points): 9 s on 4 vCPUs (AMD EPYC).", "Our DFT code, HSE06 single point with band energies (10 atoms, 96 k-points, bands at 4 k-points): 2.0 min on 16 vCPUs (AMD EPYC).", "Our DFT code, r²SCAN single point with band energies (10 atoms, 96 k-points, bands at 4 k-points): 14 s on 4 vCPUs (AMD EPYC).", "Our DFT code, r²SCAN DFPT Γ-point phonons, permittivity and Born charges with their ground state (10 atoms, 80 k-points, further k-points of its own for the field's response): 51 s on 16 vCPUs (AMD EPYC).", "pydefect, finite-size charge corrections, 21 runs: 2 to 3 s each on 4 vCPUs, summing to 44 s.", "Our DFT code, HSE06 single point of the perfect supercell for the step to the valence-band top (50 atoms, 1 k-point): 40 s on 16 vCPUs (Intel Xeon).", "Our DFT code, HSE06 single point with band edges for the step to the valence-band top (10 atoms, 105 k-points): 65 s on 16 vCPUs (Intel Xeon).", "Its runs, timed or not, include those on the perfect crystal, and the semilocal search for the defect's structures."]}}